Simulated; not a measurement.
{"formula": "Ti10O13", "space_group": "C2/m", "property": "Bader charges", "method": {"name": "r²SCAN+U (U = 1.4 eV on Ti), with Bader's analysis of the density", "program": "our DFT code", "known_error": "In our tests on over 100 crystals, our DFT code's and VASP's mean charges of an element differed by 0.01 e in the median, and by about 0.3 e at most, in perchlorates, where our DFT code's match a calculation with all the electrons."}, "notes": ["Sites are numbered by element in the order of the structure's list, and are given only where an element's atoms differ by 0.05 e or more.", "A Bader charge is not an oxidation state: in a salt it's usually smaller, and in an alloy it also counts how the atoms share the space.", "Our own script averages the atoms' charges, and gives any maximum of the density on a bond between two like atoms of a non-metal or metalloid to those atoms.", "Electrons between the atoms, as in an electride, count as an atom's unless the density has a maximum there.", "The remaining notes are on the crystal's structure and ground state.", "r²SCAN+U can choose the wrong magnetic order, or give one to a crystal that really has none.", "A U can give moments to a compound with one d electron that really has none, as it does the metal SrVO₃, and VO₂, whose ions really pair."], "caution": "The crystal's structure or ground state is in some doubt; see the notes after the results.", "values": {"mean_charges_e": {"Ti": 1.84, "O": -1.41}, "charges_of_unlike_sites_e": {"Ti1": 1.79, "Ti2": 1.84, "Ti3": 1.89, "Ti4": 1.8, "Ti5": 1.88, "O1": -1.37, "O2": -1.44, "O3": -1.43, "O4": -1.38, "O5": -1.44, "O6": -1.38, "O7": -1.44}, "mean_basin_volumes_Å3": {"Ti": 8.4, "O": 12.1}}, "structure": {"cell": {"a": 9.348, "b": 4.21, "c": 12.285, "beta": 94.31}, "sites": [["Ti", "4i", 0.05, 0, 0.3775], ["Ti", "4i", 0.1187, 0, 0.1534], ["Ti", "4i", 0.1895, 0, 0.9261], ["Ti", "4i", 0.3332, 0, 0.4575], ["Ti", "4i", 0.4335, 0, 0.2295], ["O", "2a", 0, 0, 0], ["O", "4i", 0.0742, 0, 0.7744], ["O", "4i", 0.1419, 0, 0.5395], ["O", "4i", 0.2393, 0, 0.3038], ["O", "4i", 0.3105, 0, 0.0783], ["O", "4i", 0.3794, 0, 0.847], ["O", "4i", 0.4628, 0, 0.6094]], "relaxed_in": "r²SCAN+U (U = 1.4 eV on Ti)", "starting_structure": "a calculated one from the Materials Project"}, "ground_state": {"method": "r²SCAN+U", "program": "our DFT code", "energy_above_hull_meV_per_atom": 40, "magnetic_order": "antiferromagnetic"}, "notes_on_the_results": {"notes": ["The remaining notes are on the crystal's structure and ground state.", "The lowest calculated mixture of competing phases rests on the fitted energy of Ti, with which that metal's compounds are usually off by 0.1 eV for each of its atoms, and seldom by over 0.3. Alloys and other metal-rich compounds of Ti are left out in r²SCAN+U, and one of them might lower the mixture.", "The crystal comes out as a metal with its U, which suits insulators: a U favours moments, and an order of charges or orbitals that would open a gap can be missed."]}, "run_times": {"this_property": ["Our DFT code, r²SCAN+U single point with Bader charges (23 atoms, 400 k-points, spin-polarised): 2.9 min on 16 vCPUs (Intel Xeon)."]}}